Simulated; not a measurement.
{"material": "amorphous Y₀.₇Si₀.₃O₁N₀.₄₃ on InGaAs₂", "family": "amorphous insulators on silicon, germanium and other cubic channels", "design": {"channel": "InGaAs2", "host": "Y", "guest": "Si", "share": 0.3, "nitrogen": 0.3}, "what": "one periodic stack of amorphous Y₀.₇Si₀.₃O₁N₀.₄₃ and InGaAs₂(001), with two interfaces", "formula": "Ga24In24Y42As40N28O69Si18", "method": "A stack is periodic, with two abrupt interfaces on InGaAs₂(001), and has no native oxide, interlayer, hydrogen or fixed charge. Both of the channel's faces end in Ga and In. The insulator has just enough extra anions to take the electrons of the faces' cut bonds. The channel is an unstrained, ordered cell of eight atoms, and not a random alloy. The insulator was melted and quenched between the faces by the learned potential PET-MAD, with every mass set to 25 u, under restraints that keep the channel whole, its back bonds free of anions, the anions apart and the film unpolarised. Then r²SCAN relaxed it for up to about eight steps at one k-point, with the channel's inner planes held, and lined up the two sides by the potentials at their atoms. The insulator's edges are medians over 6 cells of the glass alone, which PET-MAD quenched and r²SCAN relaxed. They are from PBE0 with 1/ε∞ of exact exchange, in one snapshot of PET-MAD's zero-point and 300 K vibrations. The channel's edges are HSE06's at r²SCAN's lattice, with the valence edge raised as spin–orbit coupling raises r²SCAN's. The code is our DFT code, but for the channel's lattice and spin–orbit shift and the glass's ε∞, which are VASP's.", "check_against_measurements": {"summary": "This method failed its check, against internal photoemission from one group on 12 channels and photoemission from seven groups on silicon. Between channels, a change in the insulator's conduction edge over the channel's valence edge was 0.68 eV off (root mean square), where 0.5 was allowed and predicting no change gives 0.70. A change of insulator was 0.69 eV off for electrons, against 0.64, and 0.87 for holes, against 0.92. Without silica, both were about twice as far off as predicting no change. Against internal photoemission, the conduction edges of insulators other than silica lay 0.5 eV too low on silicon, on average, and 0.5 eV too high on germanium. Barriers for holes were 0.7 eV too high on average, and Al₂O₃'s and HfO₂'s on silicon 0.9 to 2.3 eV too high. Nine of the alloy channels weren't compared, SiGe among them. The channel's gap, which the barrier for electrons subtracts, is unchecked, as are the density, the permittivity and the bonds.", "properties": {}}, "caveats": ["The potential feels no long-range field, and it sets where the ions near the interface end up, and so the interface's dipole. Melting eight pairs again in r²SCAN moved their mean barriers by up to 0.7 eV, and the standard errors leave that out.", "A stack has a gap if r²SCAN gives it over 0.3 eV at its one k-point. The others are averaged in, and the mean is unsound if they are the majority.", "By our own rule, a cell is partly crystallised if its cations' strongest Bragg peak is over half a perfect crystal's. Glassy ones have 0.15 to 0.4 of it, and some lie between.", "The hybrid's gaps of these glasses can miss those of real films by about 2 eV either way. Silica's is 9.9 eV against a measured 8.9 (Afanas'ev and Stesmans, 2000)."], "this_stack": {"electron_barrier_ev": 2.344, "hole_barrier_ev": 1.721, "r2scan_gap_at_one_k_point_ev": 1.127}, "mean_of_all_stacks": {"electron_barrier_ev": 2.56, "hole_barrier_ev": 1.503, "percent_with_a_gap": 90.0}, "partly_crystallised": false, "strongest_bragg_peak_of_the_cations": 0.273, "mean_atom_of_the_channel_faces": {"bonds_to_insulator_anions": 1.75, "bonds_to_insulator_cations": 0.188, "bonds_along_the_face": 0.0, "share_with_under_four_bonds": 0.25}, "largest_force_left_ev_angstrom": 0.743, "quench_ps": 13.8, "structure_from_learned_potential": {"lattice_angstrom": [[11.782, 0.0, 0.0], [0.0, 11.782, 0.0], [0.0, 0.0, 33.288]], "sites_fractional": [["Ga", 0.9827, 0.9774, 0.4426], ["In", 0.2366, 0.2339, 0.449], ["Ga", 0.9792, 0.5004, 0.4548], ["In", 0.1945, 0.6923, 0.4355], ["Ga", 0.5249, 0.0322, 0.4288], ["In", 0.8137, 0.2839, 0.4539], ["Ga", 0.531, 0.5056, 0.4391], ["In", 0.7601, 0.7548, 0.4379], ["As", 0.1054, 0.3701, 0.4056], ["As", 0.3818, 0.1414, 0.3955], ["As", 0.1198, 0.8735, 0.3984], ["As", 0.3838, 0.618, 0.4014], ["As", 0.6309, 0.3596, 0.4018], ["As", 0.8861, 0.1267, 0.4008], ["As", 0.6154, 0.8738, 0.3946], ["As", 0.8803, 0.6115, 0.3975], ["Ga", 0.0012, 0.2479, 0.3553], ["In", 0.2539, 0.0025, 0.3535], ["Ga", 0.9958, 0.7467, 0.3543], ["In", 0.2428, 0.4873, 0.3561], ["Ga", 0.5069, 0.2566, 0.3529], ["In", 0.7544, 0.0061, 0.3532], ["Ga", 0.4953, 0.7485, 0.3531], ["In", 0.743, 0.4922, 0.3533], ["As", 0.1151, 0.125, 0.3097], ["As", 0.385, 0.375, 0.3097], ["As", 0.1151, 0.625, 0.3097], ["As", 0.385, 0.875, 0.3097], ["As", 0.6151, 0.125, 0.3097], ["As", 0.885, 0.375, 0.3097], ["As", 0.6151, 0.625, 0.3097], ["As", 0.885, 0.875, 0.3097], ["Ga", 0.0, 0.0, 0.2654], ["In", 0.25, 0.25, 0.2654], ["Ga", 0.0, 0.5, 0.2654], ["In", 0.25, 0.75, 0.2654], ["Ga", 0.5, 0.0, 0.2654], ["In", 0.75, 0.25, 0.2654], ["Ga", 0.5, 0.5, 0.2654], ["In", 0.75, 0.75, 0.2654], ["As", 0.1151, 0.375, 0.2212], ["As", 0.385, 0.125, 0.2212], ["As", 0.1151, 0.875, 0.2212], ["As", 0.385, 0.625, 0.2212], ["As", 0.6151, 0.375, 0.2212], ["As", 0.885, 0.125, 0.2212], ["As", 0.6151, 0.875, 0.2212], ["As", 0.885, 0.625, 0.2212], ["Ga", 0.0, 0.25, 0.177], ["In", 0.25, 0.0, 0.177], ["Ga", 0.0, 0.75, 0.177], ["In", 0.25, 0.5, 0.177], ["Ga", 0.5, 0.25, 0.177], ["In", 0.75, 0.0, 0.177], ["Ga", 0.5, 0.75, 0.177], ["In", 0.75, 0.5, 0.177], ["As", 0.1151, 0.125, 0.1327], ["As", 0.385, 0.375, 0.1327], ["As", 0.1151, 0.625, 0.1327], ["As", 0.385, 0.875, 0.1327], ["As", 0.6151, 0.125, 0.1327], ["As", 0.885, 0.375, 0.1327], ["As", 0.6151, 0.625, 0.1327], ["As", 0.885, 0.875, 0.1327], ["Ga", 0.9983, 0.9999, 0.0907], ["In", 0.2499, 0.2525, 0.0894], ["Ga", 0.9962, 0.5042, 0.0878], ["In", 0.2503, 0.745, 0.0891], ["Ga", 0.5038, 0.005, 0.0879], ["In", 0.7415, 0.2571, 0.0868], ["Ga", 0.4968, 0.5047, 0.087], ["In", 0.7485, 0.7543, 0.0862], ["As", 0.1172, 0.3796, 0.0467], ["As", 0.3881, 0.1325, 0.0453], ["As", 0.1134, 0.875, 0.0484], ["As", 0.3726, 0.6188, 0.0404], ["As", 0.6033, 0.3809, 0.0384], ["As", 0.8954, 0.1351, 0.0485], ["As", 0.6228, 0.8935, 0.0378], ["As", 0.8869, 0.6355, 0.0402], ["Ga", 0.0426, 0.2287, 0.0024], ["In", 0.246, 0.0062, 0.0067], ["Ga", 0.0015, 0.7771, 0.9967], ["In", 0.2186, 0.4916, 0.9901], ["Ga", 0.4522, 0.272, 0.994], ["In", 0.8032, 0.0104, 0.9949], ["Ga", 0.4473, 0.7947, 0.0145], ["In", 0.7467, 0.5089, 0.9981], ["Si", 0.6396, 0.1738, 0.5066], ["N", 0.1833, 0.7268, 0.8578], ["Y", 0.94, 0.8391, 0.5743], ["Y", 0.2463, 0.357, 0.7777], ["O", 0.4265, 0.9783, 0.7487], ["Si", 0.9439, 0.448, 0.9472], ["Y", 0.9466, 0.1315, 0.5409], ["O", 0.677, 0.7847, 0.4939], ["N", 0.5796, 0.0602, 0.4781], ["Y", 0.7978, 0.7046, 0.8063], ["Y", 0.3217, 0.097, 0.7167], ["Y", 0.8802, 0.1602, 0.711], ["Y", 0.5222, 0.0022, 0.9523], ["N", 0.9549, 0.3092, 0.9625], ["Si", 0.1296, 0.0759, 0.7753], ["N", 0.281, 0.4438, 0.7211], ["O", 0.9257, 0.5266, 0.6975], ["O", 0.5819, 0.8999, 0.6116], ["O", 0.9613, 0.2973, 0.667], ["Y", 0.8684, 0.6414, 0.6497], ["N", 0.1373, 0.8629, 0.6537], ["O", 0.8306, 0.9858, 0.5562], ["O", 0.3593, 0.6392, 0.7905], ["O", 0.0906, 0.78, 0.9487], ["Y", 0.4188, 0.1163, 0.5217], ["Si", 0.6202, 0.6338, 0.6992], ["N", 0.8317, 0.2311, 0.593], ["Y", 0.1769, 0.9649, 0.5197], ["Si", 0.4025, 0.2965, 0.8573], ["N", 0.782, 0.1663, 0.5011], ["N", 0.2135, 0.4359, 0.5628], ["O", 0.7853, 0.5398, 0.6021], ["N", 0.3732, 0.8863, 0.9782], ["Y", 0.301, 0.5245, 0.6203], ["O", 0.9043, 0.9476, 0.8858], ["O", 0.6055, 0.0234, 0.7063], ["N", 0.8997, 0.6819, 0.5304], ["O", 0.8456, 0.2888, 0.7653], ["N", 0.7011, 0.6619, 0.742], ["Si", 0.5604, 0.0035, 0.7545], ["O", 0.9801, 0.3272, 0.8308], ["Si", 0.9442, 0.2233, 0.6251], ["O", 0.0062, 0.1458, 0.7835], ["Y", 0.5571, 0.8399, 0.8628], ["Y", 0.7006, 0.6467, 0.5352], ["O", 0.9247, 0.8415, 0.7926], ["Y", 0.3072, 0.0305, 0.857], ["Y", 0.5419, 0.5969, 0.7789], ["O", 0.0666, 0.9947, 0.5705], ["Si", 0.3208, 0.3638, 0.5401], ["Y", 0.3025, 0.5823, 0.852], ["Y", 0.2855, 0.8177, 0.7962], ["O", 0.6521, 0.4422, 0.5552], ["Si", 0.5917, 0.1565, 0.6879], ["N", 0.8324, 0.1031, 0.9385], ["O", 0.1731, 0.394, 0.6368], ["O", 0.1963, 0.4365, 0.8336], ["Y", 0.0808, 0.6315, 0.9085], ["Y", 0.0434, 0.9972, 0.9341], ["O", 0.0604, 0.3461, 0.7544], ["O", 0.3508, 0.2449, 0.5656], ["O", 0.8917, 0.8695, 0.9695], ["O", 0.8472, 0.9964, 0.7346], ["O", 0.0806, 0.8042, 0.5209], ["N", 0.0651, 0.6314, 0.474], ["Y", 0.4123, 0.8177, 0.5854], ["Si", 0.555, 0.4192, 0.52], ["Si", 0.6442, 0.7756, 0.6152], ["O", 0.6057, 0.1107, 0.7812], ["Y", 0.6112, 0.2839, 0.8076], ["Y", 0.1214, 0.3186, 0.8762], ["O", 0.1838, 0.6243, 0.6649], ["O", 0.7579, 0.0985, 0.8546], ["N", 0.116, 0.1036, 0.9804], ["O", 0.0054, 0.452, 0.9002], ["Si", 0.9722, 0.2841, 0.7854], ["O", 0.2841, 0.112, 0.6526], ["O", 0.5424, 0.188, 0.9572], ["O", 0.0198, 0.1726, 0.8999], ["O", 0.2341, 0.1701, 0.7719], ["Y", 0.7909, 0.9862, 0.8015], ["N", 0.5519, 0.2842, 0.5037], ["Si", 0.1126, 0.3686, 0.5927], ["O", 0.9185, 0.6831, 0.8715], ["O", 0.7385, 0.8513, 0.8444], ["Y", 0.7881, 0.4714, 0.739], ["O", 0.8389, 0.5246, 0.7995], ["O", 0.6622, 0.416, 0.8592], ["Y", 0.711, 0.0755, 0.6004], ["Y", 0.8514, 0.4528, 0.8595], ["Y", 0.4095, 0.227, 0.6299], ["N", 0.8987, 0.406, 0.489], ["N", 0.3387, 0.3568, 0.9683], ["N", 0.1626, 0.9737, 0.8084], ["O", 0.6433, 0.7318, 0.917], ["O", 0.2705, 0.0927, 0.4845], ["N", 0.583, 0.5317, 0.489], ["Y", 0.8089, 0.788, 0.9106], ["O", 0.6058, 0.106, 0.5505], ["N", 0.4664, 0.218, 0.7011], ["Y", 0.3018, 0.8039, 0.9186], ["Si", 0.789, 0.0322, 0.8954], ["N", 0.9011, 0.8512, 0.4667], ["Y", 0.0825, 0.4308, 0.6931], ["O", 0.6415, 0.898, 0.7687], ["Y", 0.7412, 0.851, 0.7113], ["O", 0.4213, 0.3321, 0.8103], ["Si", 0.976, 0.7442, 0.4934], ["O", 0.6205, 0.662, 0.8319], ["O", 0.2892, 0.2203, 0.8643], ["O", 0.0078, 0.4597, 0.5842], ["Y", 0.0937, 0.6067, 0.552], ["Y", 0.0456, 0.8611, 0.7179], ["O", 0.033, 0.5365, 0.9685], ["Si", 0.3812, 0.451, 0.9332], ["O", 0.5765, 0.1458, 0.6384], ["O", 0.1206, 0.0373, 0.7271], ["N", 0.0624, 0.2327, 0.5928], ["O", 0.4497, 0.4151, 0.6381], ["N", 0.8061, 0.4976, 0.939], ["O", 0.3873, 0.4146, 0.8831], ["O", 0.8991, 0.7906, 0.6881], ["O", 0.775, 0.7836, 0.5975], ["O", 0.6809, 0.9575, 0.9137], ["O", 0.028, 0.6969, 0.6104], ["Y", 0.6415, 0.3071, 0.9151], ["Y", 0.4771, 0.4107, 0.7066], ["O", 0.1857, 0.7693, 0.744], ["O", 0.349, 0.9568, 0.5498], ["Y", 0.5868, 0.5823, 0.8914], ["O", 0.822, 0.2921, 0.8962], ["O", 0.434, 0.4454, 0.546], ["O", 0.4159, 0.9076, 0.8264], ["O", 0.302, 0.3359, 0.4935], ["O", 0.9417, 0.0921, 0.6468], ["O", 0.6588, 0.5017, 0.6828], ["O", 0.4294, 0.9495, 0.902], ["O", 0.4323, 0.6951, 0.8827], ["N", 0.2531, 0.7026, 0.5945], ["O", 0.0331, 0.0546, 0.4879], ["Si", 0.1551, 0.7343, 0.6327], ["Si", 0.9086, 0.2207, 0.9248], ["Y", 0.6088, 0.5129, 0.6161], ["N", 0.6666, 0.7234, 0.6625], ["Y", 0.1244, 0.0408, 0.631], ["Y", 0.7388, 0.9556, 0.5004], ["O", 0.7125, 0.217, 0.6961], ["O", 0.5228, 0.4622, 0.937], ["O", 0.6005, 0.4216, 0.7625], ["N", 0.5608, 0.684, 0.5865], ["Y", 0.8401, 0.4033, 0.5597], ["N", 0.4806, 0.6173, 0.7108], ["Y", 0.0429, 0.8557, 0.8444], ["N", 0.2749, 0.5558, 0.9302], ["O", 0.1849, 0.9479, 0.8959], ["O", 0.5195, 0.2315, 0.8686], ["Y", 0.295, 0.6315, 0.7222]]}, "structure_after_r2scan": {"lattice_angstrom": [[11.782, 0.0, 0.0], [0.0, 11.782, 0.0], [0.0, 0.0, 33.288]], "sites_fractional": [["Ga", 0.9839, 0.9749, 0.4419], ["In", 0.2377, 0.2236, 0.4474], ["Ga", 0.9749, 0.4975, 0.4531], ["In", 0.1944, 0.6869, 0.4362], ["Ga", 0.528, 0.0285, 0.4266], ["In", 0.814, 0.2808, 0.4536], ["Ga", 0.5265, 0.4965, 0.4379], ["In", 0.7625, 0.7544, 0.4356], ["As", 0.1051, 0.3651, 0.4056], ["As", 0.3839, 0.139, 0.394], ["As", 0.1204, 0.8685, 0.3984], ["As", 0.3839, 0.6172, 0.4013], ["As", 0.6303, 0.3532, 0.4012], ["As", 0.8879, 0.1254, 0.4003], ["As", 0.6156, 0.8692, 0.393], ["As", 0.8807, 0.6098, 0.3959], ["Ga", 0.001, 0.2474, 0.3549], ["In", 0.2521, 0.9998, 0.3538], ["Ga", 0.9961, 0.7463, 0.3541], ["In", 0.2425, 0.4868, 0.3565], ["Ga", 0.5065, 0.2555, 0.352], ["In", 0.7539, 0.0058, 0.3534], ["Ga", 0.4933, 0.7458, 0.3524], ["In", 0.7407, 0.49, 0.3533], ["As", 0.1151, 0.125, 0.3097], ["As", 0.385, 0.375, 0.3097], ["As", 0.1151, 0.625, 0.3097], ["As", 0.385, 0.875, 0.3097], ["As", 0.6151, 0.125, 0.3097], ["As", 0.885, 0.375, 0.3097], ["As", 0.6151, 0.625, 0.3097], ["As", 0.885, 0.875, 0.3097], ["Ga", 0.0, 0.0, 0.2654], ["In", 0.25, 0.25, 0.2654], ["Ga", 0.0, 0.5, 0.2654], ["In", 0.25, 0.75, 0.2654], ["Ga", 0.5, 0.0, 0.2654], ["In", 0.75, 0.25, 0.2654], ["Ga", 0.5, 0.5, 0.2654], ["In", 0.75, 0.75, 0.2654], ["As", 0.1151, 0.375, 0.2212], ["As", 0.385, 0.125, 0.2212], ["As", 0.1151, 0.875, 0.2212], ["As", 0.385, 0.625, 0.2212], ["As", 0.6151, 0.375, 0.2212], ["As", 0.885, 0.125, 0.2212], ["As", 0.6151, 0.875, 0.2212], ["As", 0.885, 0.625, 0.2212], ["Ga", 0.0, 0.25, 0.177], ["In", 0.25, 0.0, 0.177], ["Ga", 0.0, 0.75, 0.177], ["In", 0.25, 0.5, 0.177], ["Ga", 0.5, 0.25, 0.177], ["In", 0.75, 0.0, 0.177], ["Ga", 0.5, 0.75, 0.177], ["In", 0.75, 0.5, 0.177], ["As", 0.1151, 0.125, 0.1327], ["As", 0.385, 0.375, 0.1327], ["As", 0.1151, 0.625, 0.1327], ["As", 0.385, 0.875, 0.1327], ["As", 0.6151, 0.125, 0.1327], ["As", 0.885, 0.375, 0.1327], ["As", 0.6151, 0.625, 0.1327], ["As", 0.885, 0.875, 0.1327], ["Ga", 0.9943, 0.0029, 0.09], ["In", 0.2472, 0.2546, 0.0888], ["Ga", 0.9941, 0.5058, 0.0877], ["In", 0.2486, 0.7476, 0.09], ["Ga", 0.5036, 0.0044, 0.0875], ["In", 0.7467, 0.2513, 0.0863], ["Ga", 0.5005, 0.5016, 0.0889], ["In", 0.7475, 0.7554, 0.0868], ["As", 0.1093, 0.3767, 0.0453], ["As", 0.3892, 0.1332, 0.0463], ["As", 0.1127, 0.8779, 0.0501], ["As", 0.3815, 0.6229, 0.0447], ["As", 0.6054, 0.3773, 0.0417], ["As", 0.8881, 0.1261, 0.0442], ["As", 0.6239, 0.8932, 0.0379], ["As", 0.8846, 0.6368, 0.0415], ["Ga", 0.0393, 0.2232, 0.9993], ["In", 0.2467, 0.0062, 0.0077], ["Ga", 0.0015, 0.7782, 0.9991], ["In", 0.2529, 0.4823, 0.0005], ["Ga", 0.47, 0.2662, 0.9958], ["In", 0.7937, 0.0003, 0.9877], ["Ga", 0.4507, 0.7957, 0.0136], ["In", 0.7448, 0.505, 0.0009], ["Si", 0.6446, 0.1649, 0.5061], ["N", 0.1461, 0.707, 0.8679], ["Y", 0.9514, 0.8356, 0.5754], ["Y", 0.2383, 0.3511, 0.7777], ["O", 0.4241, 0.9734, 0.7424], ["Si", 0.9193, 0.4407, 0.9444], ["Y", 0.9503, 0.1224, 0.5396], ["O", 0.6747, 0.7756, 0.4908], ["N", 0.5864, 0.0551, 0.4754], ["Y", 0.7738, 0.6894, 0.8079], ["Y", 0.3227, 0.1052, 0.7114], ["Y", 0.877, 0.1446, 0.7114], ["Y", 0.5174, 0.9993, 0.9503], ["N", 0.9595, 0.3065, 0.9592], ["Si", 0.133, 0.069, 0.7702], ["N", 0.2772, 0.4313, 0.7201], ["O", 0.9173, 0.5115, 0.6943], ["O", 0.5845, 0.8939, 0.612], ["O", 0.9601, 0.2778, 0.6677], ["Y", 0.8719, 0.6327, 0.6473], ["N", 0.1225, 0.854, 0.6457], ["O", 0.8385, 0.976, 0.5541], ["O", 0.3476, 0.6567, 0.7869], ["O", 0.1051, 0.778, 0.9555], ["Y", 0.4244, 0.1028, 0.5193], ["Si", 0.6086, 0.6251, 0.6983], ["N", 0.8296, 0.2178, 0.5927], ["Y", 0.1822, 0.9558, 0.5169], ["Si", 0.3886, 0.2987, 0.8563], ["N", 0.7869, 0.1636, 0.5009], ["N", 0.208, 0.4192, 0.561], ["O", 0.7849, 0.5281, 0.6019], ["N", 0.3711, 0.8869, 0.9791], ["Y", 0.2953, 0.5119, 0.6182], ["O", 0.9019, 0.9346, 0.8841], ["O", 0.6088, 0.0199, 0.7046], ["N", 0.8964, 0.6815, 0.5296], ["O", 0.8437, 0.2762, 0.7647], ["N", 0.6832, 0.6526, 0.7421], ["Si", 0.5593, 0.001, 0.7518], ["O", 0.9876, 0.3137, 0.8282], ["Si", 0.9404, 0.2081, 0.6249], ["O", 0.0081, 0.1341, 0.7789], ["Y", 0.5304, 0.8211, 0.8615], ["Y", 0.6987, 0.6327, 0.5298], ["O", 0.9048, 0.8256, 0.8016], ["Y", 0.3025, 0.0267, 0.8539], ["Y", 0.5235, 0.5825, 0.7777], ["O", 0.074, 0.9899, 0.5676], ["Si", 0.3169, 0.3513, 0.5378], ["Y", 0.2826, 0.5978, 0.8469], ["Y", 0.3115, 0.8474, 0.7754], ["O", 0.646, 0.4375, 0.5549], ["Si", 0.5955, 0.1515, 0.6848], ["N", 0.8567, 0.096, 0.9372], ["O", 0.1635, 0.3875, 0.6353], ["O", 0.1861, 0.4433, 0.8303], ["Y", 0.0964, 0.6113, 0.9236], ["Y", 0.0425, 0.991, 0.9334], ["O", 0.0575, 0.3368, 0.7524], ["O", 0.3487, 0.2308, 0.5619], ["O", 0.8953, 0.8599, 0.9683], ["O", 0.8485, 0.9788, 0.735], ["O", 0.0802, 0.8004, 0.5187], ["N", 0.0605, 0.627, 0.4731], ["Y", 0.4198, 0.8063, 0.5828], ["Si", 0.5502, 0.4097, 0.5198], ["Si", 0.6523, 0.7723, 0.6146], ["O", 0.589, 0.1089, 0.7798], ["Y", 0.5988, 0.2807, 0.8068], ["Y", 0.1237, 0.3266, 0.8753], ["O", 0.1802, 0.6183, 0.6622], ["O", 0.7485, 0.086, 0.8574], ["N", 0.1188, 0.0994, 0.9789], ["O", 0.9928, 0.4556, 0.8999], ["Si", 0.9718, 0.2719, 0.783], ["O", 0.2878, 0.1093, 0.6479], ["O", 0.5541, 0.182, 0.9579], ["O", 0.0326, 0.1711, 0.8969], ["O", 0.2358, 0.165, 0.7679], ["Y", 0.7822, 0.9694, 0.8053], ["N", 0.5541, 0.2731, 0.5056], ["Si", 0.107, 0.3548, 0.5913], ["O", 0.8091, 0.6239, 0.8719], ["O", 0.7147, 0.8435, 0.8481], ["Y", 0.7777, 0.459, 0.7359], ["O", 0.8342, 0.5166, 0.7938], ["O", 0.6673, 0.4006, 0.8552], ["Y", 0.7166, 0.0553, 0.5998], ["Y", 0.8532, 0.441, 0.8518], ["Y", 0.4183, 0.2205, 0.6251], ["N", 0.89, 0.4098, 0.4884], ["N", 0.3569, 0.3536, 0.9726], ["N", 0.1705, 0.9654, 0.8025], ["O", 0.6231, 0.7368, 0.9181], ["O", 0.2788, 0.0814, 0.4816], ["N", 0.5755, 0.5209, 0.4881], ["Y", 0.7916, 0.7823, 0.9084], ["O", 0.6154, 0.0849, 0.5479], ["N", 0.47, 0.2133, 0.6968], ["Y", 0.2866, 0.8044, 0.9203], ["Si", 0.7956, 0.0262, 0.8974], ["N", 0.9002, 0.8498, 0.4655], ["Y", 0.0735, 0.4177, 0.6918], ["O", 0.6347, 0.8941, 0.7677], ["Y", 0.7386, 0.8349, 0.712], ["O", 0.4147, 0.3518, 0.8117], ["Si", 0.9732, 0.7423, 0.4924], ["O", 0.5903, 0.6494, 0.8317], ["O", 0.277, 0.216, 0.855], ["O", 0.0007, 0.4423, 0.5806], ["Y", 0.0828, 0.5884, 0.5481], ["Y", 0.044, 0.8567, 0.7102], ["O", 0.9782, 0.5429, 0.9693], ["Si", 0.3783, 0.444, 0.9334], ["O", 0.5831, 0.138, 0.6355], ["O", 0.127, 0.0307, 0.722], ["N", 0.0602, 0.2186, 0.5935], ["O", 0.4467, 0.4085, 0.6348], ["N", 0.7713, 0.4594, 0.941], ["O", 0.3442, 0.4002, 0.8866], ["O", 0.8952, 0.7698, 0.6906], ["O", 0.7886, 0.7939, 0.6052], ["O", 0.6976, 0.9613, 0.9263], ["O", 0.0313, 0.6778, 0.606], ["Y", 0.6476, 0.303, 0.9131], ["Y", 0.4706, 0.4042, 0.7037], ["O", 0.1809, 0.769, 0.7374], ["O", 0.356, 0.9419, 0.5458], ["Y", 0.6246, 0.5699, 0.8915], ["O", 0.829, 0.2834, 0.8936], ["O", 0.4282, 0.4346, 0.5448], ["O", 0.4117, 0.9101, 0.8228], ["O", 0.3006, 0.3295, 0.4907], ["O", 0.9384, 0.0754, 0.6455], ["O", 0.6463, 0.4924, 0.6824], ["O", 0.421, 0.9484, 0.9005], ["O", 0.4001, 0.7015, 0.8825], ["N", 0.2609, 0.6932, 0.5929], ["O", 0.0409, 0.053, 0.4858], ["Si", 0.1556, 0.7232, 0.6282], ["Si", 0.9205, 0.2169, 0.9213], ["Y", 0.6084, 0.5155, 0.6154], ["N", 0.6607, 0.7093, 0.661], ["Y", 0.1265, 0.037, 0.628], ["Y", 0.7377, 0.9453, 0.5004], ["O", 0.7149, 0.212, 0.6947], ["O", 0.5178, 0.4561, 0.9272], ["O", 0.5916, 0.4105, 0.76], ["N", 0.5775, 0.685, 0.5819], ["Y", 0.83, 0.3873, 0.5597], ["N", 0.4669, 0.6106, 0.708], ["Y", 0.0545, 0.8528, 0.8415], ["N", 0.2717, 0.5475, 0.9392], ["O", 0.1765, 0.9414, 0.8911], ["O", 0.5041, 0.2338, 0.8685], ["Y", 0.2831, 0.6201, 0.7205]]}, "definitions": "The barrier for holes is the channel's valence edge less the insulator's, and that for electrons is the insulator's conduction edge less the channel's. By our own rule, the glass's valence edge passes over one filled level for every 20 anions, which in oxides usually puts it 0.2 to 0.7 eV under the highest, and with nitrogen can put it further. Its conduction edge passes over up to as many empty levels that are spread over fewer than ten atoms.", "run_times": ["r²SCAN and HSE06 on the channel's crystal in our DFT code (8 atoms): 279 s on 16 vCPUs (AMD EPYC).", "melt, quench and vibrations of the glass with PET-MAD, 6 runs (107 atoms): 1,615 to 1,729 s each on 4 vCPUs (Intel Xeon).", "r²SCAN relaxation of the glass in our DFT code, 6 runs (107 atoms): 178 to 528 s each on 16 vCPUs (AMD EPYC, Intel Xeon).", "levels of the glass in our DFT code, once with HSE06 and twice with dielectric-dependent PBE0, 6 runs (107 atoms): 208 to 391 s each on 16 vCPUs (AMD EPYC, Intel Xeon).", "melt and quench of the insulator on the channel with PET-MAD, 10 runs (245 atoms): 711 to 1,423 s each on 16 vCPUs (Intel Xeon).", "r²SCAN relaxation of the stack in our DFT code, 10 runs (245 atoms): 233 to 902 s each on 16 vCPUs (AMD EPYC, Intel Xeon)."]}